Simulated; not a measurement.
{"formula": "Tl2HfBr4F2", "space_group": "C2/m", "property": "relaxed structure and formation energy", "method": {"name": "r²SCAN+rVV10", "program": "our DFT code", "known_error": "On crystals of molecules or chains in our tests, it missed measured formation enthalpies by 0.07 eV per atom and volumes by 3% on average. Its competing phases and elements may have used any of our builds. Put on one zero, their energies agreed within 0.13 meV per atom in nine of ten, but about one magnetic run in fifty ended in another state."}, "notes": ["The values with spin–orbit coupling rest on a further run, with no atom moved. All the others leave it out. In our tests on six compounds, our DFT code and VASP differed by 0.01 eV per atom on average in the coupling's effect on the formation energy.", "The hull is built from a list of measured and predicted phases of these elements, in the same method. Most of those were relaxed by a learned potential and then loosely by DFT, which in a few left the potential's cell as it was.", "In our tests the cohesive energies of 22 transition metals missed by 0.4 eV per atom on average, and a compound carries its elements' errors in proportion.", "Without spin–orbit coupling, which lowers free atoms of Tl, Pb, Bi and Po, the cohesive energy is too high.", "The formation energy is relative to hcp Tl, hcp Hf, solid Br₂ and F₂ molecules.", "Our list of phases has no other structure of this formula, so none was compared.", "The gap of a halide in r²SCAN+rVV10 is typically 25 to 35% too narrow, by our tests."], "values": {"formation_energy_eV_per_atom": -1.961, "energy_above_hull_meV_per_atom": 76, "cohesive_energy_eV_per_atom": 4.08, "band_gap_eV": 3.39, "gap_is_direct": false, "least_direct_gap_eV": 3.58, "density_g_per_cm3": 6.57, "volume_Å3_per_atom": 26.52, "magnetic_order": "none", "formation_energy_with_spin_orbit_eV_per_atom": -1.917, "band_gap_with_spin_orbit_eV": 3.35, "least_direct_gap_with_spin_orbit_eV": 3.55, "dimensions_of_bonding": 1, "is_polar": false, "nearest_neighbours_Å": {"Hf–F": 1.96, "Hf–Br": 2.63, "Tl–F": 2.89}, "neighbours": {"Tl": "1 F at 2.89 Å and 6 Br (2 at 3.32, 2 at 3.47 and 2 at 3.50 Å) [2 more Br at 3.62 Å]", "Hf": "2 F at 1.96 Å (180° apart) and 4 Br at 2.63 Å [HfF₂Br₄ octahedron]", "Br": "1 Hf at 2.63 Å and 3 Tl (1 at 3.32, 1 at 3.47 and 1 at 3.50 Å)", "F": "1 Hf at 1.96 Å and 1 Tl at 2.89 Å (Hf–F–Tl 176°)"}, "lowest_mixture_of_other_formulas": [{"formula": "Tl2HfBr6", "space_group": "P2_1/c", "share_of_atoms": 0.5, "formation_energy_eV_per_atom": -1.362, "structure_is_from": "OQMD"}, {"formula": "HfF4", "space_group": "P2_1/c", "share_of_atoms": 0.278, "formation_energy_eV_per_atom": -4.119, "structure_is_by_analogy": true}, {"formula": "TlBr", "space_group": "Pm-3m", "share_of_atoms": 0.222, "formation_energy_eV_per_atom": -0.954, "structure_is_from": "the Materials Project"}], "energy_above_that_mixture_meV_per_atom": 76}, "structure": {"cell": {"a": 11.436, "b": 7.449, "c": 5.71, "beta": 101.11}, "sites": [["Tl", "4i", 0.3263, 0, 0.6841], ["Hf", "2a", 0, 0, 0], ["Br", "8j", 0.104, 0.2529, 0.7927], ["F", "4i", 0.1365, 0, 0.2679]], "relaxed_in": "r²SCAN+rVV10", "before_relaxation": {"source": "a calculated one from the Alexandria database", "space_group": "C2/m", "cell": {"a": 12.029, "b": 7.709, "c": 6.009, "beta": 103.55}, "sites": [["Tl", "4i", 0.3108, 0, 0.7099], ["Hf", "2a", 0, 0, 0], ["Br", "8j", 0.0982, 0.2467, 0.8043], ["F", "4i", 0.1329, 0, 0.2635]]}}, "notes_on_the_results": {"notes": ["DFT reaches this structure both by itself and after a learned potential has taken the relaxation's first steps. No distortion of lower symmetry was looked for, except any that an order of spins or orbitals brings, so the crystal may be unstable against one.", "Through its 6 Br and 1 F, Tl shares edges with 6 Tl and 1 Hf, and corners with 5 Hf. Through its 4 Br and 2 F, Hf shares edges with 2 Tl, and corners with 10 Tl.", "The strongest bonds, judged by their lengths, form chains, and the shortest contact between those is Tl–Br at 3.47 Å.", "The HfF₄ in the mixture lies 9 meV per atom below a measured form, which is in space group C2/c (COD 1539700).", "No moments survive from a start with parallel spins.", "The band gap is indirect, from the zone-boundary point k = (0, 0, 0.5) to Γ. The least direct gap lies at the zone-boundary point k = (0, 0, 0.5). Here k is in the reciprocal axes of the conventional cell."]}, "run_times": {"relaxation_and_ground_state": ["The learned potential PET-MAD, first guess at the structure, which DFT may not use (9 atoms): 16 s on 4 vCPUs (AMD EPYC).", "Our DFT code, r²SCAN+rVV10 single point, 3 runs (9 atoms): from 8 s (30 k-points) to 14 s (36 k-points, spin-polarised) on 4 vCPUs (Intel Xeon), summing to 35 s.", "Our DFT code, r²SCAN+rVV10 relaxation, 3 runs (9 atoms): from 12 s (24 k-points, 6 steps) to 20 s (36 k-points, 7 steps) on 4 vCPUs (Intel Xeon), summing to 45 s.", "Our DFT code, r²SCAN+rVV10 relaxation (9 atoms, 180 k-points, 2 steps): 6 s on 16 vCPUs (Intel Xeon).", "Our DFT code, r²SCAN+rVV10 single point with band energies (9 atoms, 45 k-points, bands at 84 k-points): 4 s on 16 vCPUs (AMD EPYC).", "Our DFT code, r²SCAN+rVV10 single point with band energies (9 atoms, 45 k-points, bands at 10 k-points): 9 s on 4 vCPUs (Intel Xeon).", "Our DFT code, r²SCAN+rVV10+SOC single point with band energies (9 atoms, 30 k-points, bands at 12 k-points): 12 s on 16 vCPUs (Intel Xeon).", "Together these used 13 vCPU-minutes."]}}